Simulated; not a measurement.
{"formula": "WAl4", "space_group": "Cm", "property": "relaxed structure and ground state", "method": {"name": "rVV10", "program": "VASP 6.6.1", "in_general": "The crystal is relaxed with density functional theory in VASP, a plane-wave PAW code, using rVV10, a nonlocal van der Waals functional, with spin. DFT starts from a learned potential's guess (PET-MAD or PET-OMat) where that lies near the starting structure, and from the starting structure too where the guess goes far. A few collinear magnetic orders are tried wherever a moment survives, and the relaxation keeps the starting symmetry unless such an order lowers it. All this is at 0 K, for perfectly ordered crystals, without zero-point energy, spin–orbit coupling or a Hubbard U. VASP gives the energies, forces and stresses, and our own optimiser moves the atoms and the cell, with the stress corrected for the finite cutoff."}, "values": {"volume_Å3_per_atom": 16.27, "density_g_per_cm3": 5.96, "formation_energy_eV_per_atom": -0.128, "band_gap_eV": 0.0, "magnetic_order": "none"}, "structure": {"cell": {"a": 5.289, "b": 17.847, "c": 5.249, "beta": 100}, "sites": [["W", "2a", 0, 0, 0], ["W", "4b", 0.1645, 0.3636, 0.6656], ["Al", "2a", 0.4854, 0, 0.8398], ["Al", "2a", 0.845, 0, 0.4793], ["Al", "4b", 0.1792, 0.1189, 0.7782], ["Al", "4b", 0.3049, 0.2345, 0.4118], ["Al", "4b", 0.3164, 0.3754, 0.1904], ["Al", "4b", 0.3358, 0.077, 0.3049], ["Al", "4b", 0.4699, 0.25, 0.9242]], "relaxed_in": "rVV10", "starting_structure": "a calculated one from the Materials Project", "before_relaxation": {"space_group": "Cm", "cell": {"a": 5.238, "b": 17.684, "c": 5.199, "beta": 99.7}, "sites": [["W", "2a", 0, 0, 0], ["W", "4b", 0.1607, 0.3634, 0.6632], ["Al", "2a", 0.486, 0, 0.8409], ["Al", "2a", 0.8436, 0, 0.4792], ["Al", "4b", 0.1753, 0.1183, 0.7773], ["Al", "4b", 0.2987, 0.2342, 0.4128], ["Al", "4b", 0.3148, 0.3754, 0.1868], ["Al", "4b", 0.3345, 0.077, 0.3039], ["Al", "4b", 0.4672, 0.2497, 0.9216]]}}, "notes_on_the_results": {"notes": ["Relaxed WAl₄: space group Cm, 15 atoms in the primitive cell, 16.27 Å³ per atom, 5.96 g/cm³", "Neighbours: W1 has 10 Al at 2.57 to 2.84 Å and 2 W at 3.33 Å. W2 has 11 Al at 2.57 to 2.85 Å and 1 W at 3.33 Å. Al1 and Al2 have 9 Al at 2.65 to 3.21 Å and 4 W at 2.71 to 2.85 Å. Al3 has 8 Al at 2.65 to 3.13 Å and 3 W (1 at 2.67, 1 at 2.70 and 1 at 2.75 Å). Al4 has 9 Al at 2.69 to 3.29 Å and 2 W at 2.75 and 2.83 Å. Al5 has 10 Al at 2.68 to 3.34 Å and 3 W (1 at 2.69, 1 at 2.74 and 1 at 2.76 Å). Al6 has 2 W at 2.57 Å and 10 Al at 2.75 to 3.21 Å [distorted icosahedron]. Al7 has 9 Al at 2.64 to 3.07 Å and 2 W at 2.74 and 2.79 Å.", "Formation energy: −0.128 eV per atom, from bcc W (space group Im-3m) and fcc Al (space group Fm-3m).", "Magnetism: no moments survive from a start with parallel spins.", "Band gap (rVV10): none, so it is a metal. The density of states at the Fermi level, averaged over about 0.1 eV, is 0.39 per eV per atom."]}, "run_times": {"this_calculation": ["VASP, rVV10 single point, 2 runs (15 atoms): 39 s (24 k-points, spin-polarised, light settings) and 1.7 min (224 k-points) on 32 vCPUs (AMD EPYC).", "The learned potential PET-OMat, finite-difference Hessian to precondition DFT's relaxation (15 atoms): 14 s on 4 vCPUs (AMD EPYC).", "VASP, rVV10 relaxation (15 atoms, 108 k-points, 6 steps): 3.5 min on 32 vCPUs (Intel Xeon).", "VASP, rVV10 single point with band energies (15 atoms, 224 k-points, bands at 172 k-points): 1.9 min on 32 vCPUs (Intel Xeon).", "Together these used 4.2 vCPU-hours."]}}